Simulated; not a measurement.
{"formula": "Ca2TmBiO6", "space_group": "R3", "property": "band gap", "method": {"name": "HSE06, without phonons or spin–orbit coupling, but for the values that name the coupling", "program": "our DFT code", "known_error": "In our tests on six semiconductors with 4f electrons in the core, HSE06's gap was narrower than the measured one, mostly an edge of absorption, by 0.35 eV on average and by up to 0.6."}, "notes": ["Real 4f levels can lie within the gap, and absorb light below it.", "Coordinates of k are in the reciprocal axes of the conventional cell.", "The remaining notes are on the crystal's structure and ground state.", "Tm is calculated as trivalent, with its 4f electrons held in the core, so their moment and levels are left out. Its PAW file is pslibrary's, regenerated with an added f projector that was set by agreement with VASP.", "Tm's empty 4f level may really lie below the conduction band, and narrow the gap.", "The ground state's values with spin–orbit coupling are our DFT code's without it, plus the changes that VASP finds in r²SCAN, since our DFT code can't add it with our PAW files that hold 4f electrons in the core."], "structure": {"cell": {"a": 5.74, "c": 14.676}, "sites": [["Ca", "3a", 0, 0, 0], ["Ca", "3a", 0, 0, 0.4988], ["Tm", "3a", 0, 0, 0.2223], ["Bi", "3a", 0, 0, 0.7176], ["O", "9b", 0.0644, 0.3437, 0.7884], ["O", "9b", 0.0701, 0.7077, 0.2915]], "relaxed_in": "r²SCAN", "starting_structure": "a calculated one from the Alexandria database"}, "values": {"band_gap_eV": 3.73, "gap_type": "indirect", "valence_top_at": "zone-boundary point k = (0.5, 0, 0.5)", "conduction_bottom_at": "Γ", "least_direct_gap_eV": 3.9, "least_direct_gap_at": "Γ", "band_gap_with_spin_orbit_eV": 3.74, "least_direct_gap_with_spin_orbit_eV": 3.91}, "ground_state": {"method": "r²SCAN", "program": "our DFT code", "energy_above_hull_meV_per_atom": 0, "band_gap_eV": 2.72, "band_gap_with_spin_orbit_eV": 2.73, "magnetic_order_without_4f_moments": "none"}, "notes_on_the_results": {"notes": ["The gap with spin–orbit coupling is HSE06's, plus the 0.01 eV that the coupling adds to the gap in VASP's r²SCAN on this structure. That is only an estimate. The least direct gap with it is estimated in the same way. The coupling can't be added in our DFT code, since our PAW files with 4f electrons in the core are only scalar-relativistic."]}, "run_times": {"this_property": ["Our DFT code, HSE06 single point with band energies (10 atoms, 4×4×4 k-mesh, bands at 1 k-point): 34 s on 16 vCPUs (Intel Xeon)."]}}